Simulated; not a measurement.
{"formula": "SrCaSi", "space_group": "Pnma", "property": "Bader charges", "method": {"name": "r²SCAN, with Bader's analysis of the density", "program": "our DFT code", "known_error": "In our tests on over 100 crystals, our DFT code's and VASP's mean charges of an element differed by 0.01 e in the median, and by about 0.3 e at most, in perchlorates, where our DFT code's match a calculation with all the electrons."}, "notes": ["A Bader charge is not an oxidation state: in a salt it's usually smaller, and in an alloy it also counts how the atoms share the space.", "Our own script averages the atoms' charges, and gives any maximum of the density on a bond between two like atoms of a non-metal or metalloid to those atoms."], "structure": {"cell": {"a": 8.096, "b": 4.934, "c": 9.1}, "sites": [["Sr", "4c", 0.0216, 0.25, 0.1793], ["Ca", "4c", 0.1475, 0.25, 0.5744], ["Si", "4c", 0.2681, 0.25, 0.8949]], "relaxed_in": "r²SCAN", "starting_structure": "a measured one from the Crystallography Open Database"}, "values": {"mean_charges_e": {"Sr": 1.3, "Ca": 1.29, "Si": -2.59}, "mean_basin_volumes_Å3": {"Sr": 22.9, "Ca": 16.2, "Si": 51.7}}, "ground_state": {"method": "r²SCAN", "program": "our DFT code", "energy_above_hull_meV_per_atom": 0, "magnetic_order": "none"}, "notes_on_the_results": {"notes": ["The remaining notes are on the crystal's structure and ground state.", "At its size, the gap in r²SCAN is typically 20 to 40% too narrow, by our tests, and can be under half the real one."]}, "run_times": {"this_property": ["Our DFT code, r²SCAN single point with Bader charges (12 atoms, 108 k-points): 10 s on 4 vCPUs (AMD EPYC)."]}}